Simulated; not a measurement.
{"material": "amorphous Zr₈₀Cu₂₀", "nominal_atomic_percent": {"Cu": 20.0, "Zr": 80.0}, "how_its_cells_were_made": "The learned potential PET-MAD-S 1.6 cooled 6 melts of about 100 atoms (starting temperature 1800 to 2000 K) at 14 to 45 K/ps, with its pressure corrected to DFT's, to 45% of their starting temperature, and then to 300 K in a few ps. VASP, in r²SCAN at one k-point, without spin, then relaxed each glass's atoms and volume at 0 K. So fast a quench leaves more disorder than a real glass has, and the composition may really crystallise or unmix.", "cell": "Number 6 of 6. One cell's values scatter about the glass's.", "atoms_in_the_cell": {"Cu": 20, "Zr": 80}, "structure": {"method": "A learned potential's quench, relaxed in r²SCAN by VASP.", "cubic_cell_side_angstrom": 12.799, "positions_angstrom": {"Cu": [[1.83, 10.09, 5.44], [11.07, 3.1, 9.8], [10.28, 5.04, 12.03], [9.27, 0.04, 0.84], [2.43, 0.84, 2.31], [8.05, 8.22, 6.21], [11.57, 7.0, 12.78], [10.73, 6.85, 10.45], [7.09, 1.15, 7.18], [8.1, 2.16, 1.37], [0.93, 1.62, 6.64], [4.38, 4.96, 4.13], [0.08, 1.4, 1.17], [9.55, 12.77, 6.81], [3.13, 8.35, 6.88], [11.63, 11.05, 8.77], [3.05, 6.93, 4.96], [3.41, 11.13, 10.36], [4.86, 3.64, 11.48], [4.04, 3.99, 8.8]], "Zr": [[7.31, 5.72, 7.28], [3.92, 11.1, 7.56], [5.97, 6.15, 9.93], [8.78, 1.4, 9.34], [5.81, 8.56, 7.54], [10.24, 2.48, 12.39], [7.19, 11.2, 6.93], [12.52, 11.69, 6.08], [10.06, 11.88, 3.9], [2.18, 3.9, 6.0], [6.43, 3.07, 9.26], [8.85, 11.18, 9.34], [1.73, 8.85, 3.2], [0.85, 7.87, 10.93], [4.35, 5.84, 7.03], [7.25, 4.3, 12.45], [2.98, 5.4, 10.96], [0.37, 7.16, 5.71], [2.06, 12.46, 0.02], [9.52, 4.83, 1.74], [9.35, 7.35, 3.93], [4.27, 4.64, 1.21], [3.52, 8.38, 9.75], [11.71, 8.16, 8.54], [3.09, 9.37, 0.01], [2.18, 2.93, 0.25], [6.26, 6.78, 4.7], [8.17, 10.6, 12.3], [7.65, 9.97, 4.23], [9.97, 9.94, 6.65], [1.72, 0.01, 8.74], [7.05, 6.45, 1.94], [12.68, 4.95, 10.88], [11.25, 1.68, 5.46], [4.85, 1.49, 0.88], [5.5, 12.61, 4.92], [1.19, 9.65, 7.96], [8.58, 8.14, 9.04], [3.85, 11.32, 2.46], [12.13, 6.99, 2.59], [0.27, 9.5, 0.79], [8.57, 7.25, 12.22], [2.55, 12.68, 5.19], [6.26, 9.35, 1.64], [11.62, 0.98, 8.34], [4.53, 9.52, 4.84], [7.04, 12.36, 2.08], [11.61, 4.62, 4.37], [6.47, 3.49, 2.83], [9.75, 9.3, 1.63], [8.96, 4.9, 9.74], [0.68, 10.83, 10.79], [4.11, 7.4, 2.44], [9.24, 3.23, 7.17], [6.09, 9.54, 10.35], [3.93, 2.35, 3.87], [0.25, 1.6, 11.2], [6.08, 3.39, 5.95], [11.63, 9.44, 4.14], [5.1, 11.54, 12.47], [12.4, 4.24, 1.18], [3.71, 1.42, 10.66], [10.51, 1.83, 2.57], [12.15, 4.23, 7.36], [5.93, 12.58, 9.39], [10.6, 12.63, 11.02], [1.55, 6.24, 8.35], [0.79, 2.28, 3.67], [1.8, 6.57, 0.64], [4.11, 1.5, 7.36], [10.79, 9.46, 11.37], [7.31, 1.02, 11.87], [8.17, 1.37, 4.6], [11.58, 11.83, 0.66], [1.58, 3.09, 8.97], [8.59, 4.51, 4.6], [1.71, 5.2, 3.26], [5.32, 7.3, 12.4], [0.38, 11.92, 3.08], [10.17, 6.44, 6.8]]}}, "density": {"method": "The volume that VASP's r²SCAN gave after the learned potential's quench.", "known_error": "Against 31 measured amorphous metals it was 3% high on average, and its root-mean-square error in a change was 9%.", "g_per_cm3": 6.79}, "resistivity": {"method": "Calculated by the Kubo–Greenwood formula, in r²SCAN without spin, by our plane-wave PAW DFT code, at 500 eV on a shifted 3×3×3 mesh. The formula's delta function is broadened to a half-width of 0.1 eV at 1/e of its height. The conductivity is averaged over the axes. The structure is VASP's relaxed one, with no thermal motion, so the temperature enters only by the Fermi function. Spin–orbit coupling, localisation beyond the cell, and a real sample's impurities, voids and surfaces are left out.", "known_error": "It narrowly missed our bar on 93 measured amorphous metals with under 40% of Mn, Fe and Co. It was about 10% low on average, and the root-mean-square error of the logarithm was 26% (32% among films), against 53% for one constant. By a split made afterwards, the 71 that are based on transition metals give 21% against 28%, with 83% of clearly different pairs in the right order, where our bar is 85%. All ten that measure over 300 µΩ cm came out at 0.4 to 0.7 of that. Only one of the 93 held nitrogen, and none was a boride or phosphide of an early transition metal.", "cautions": ["Some of these results are doubtful; see the notes after them."], "at_300_k_microohm_cm": 161.0, "at_other_broadenings_microohm_cm": {"0.05 eV": 172.0, "0.2 eV": 152.0, "0.4 eV": 145.0}, "notes_on_the_results": {"cautions": ["In this cell, the program found no broadening at which the conductivity is level at 300 K.", "Among the checked alloys that were calculated at 100 to 200 µΩ cm, one constant did as well as this method (22%), so a small difference from another such alloy may not be real."]}}, "density_of_states": {"method": "Our sums over the same levels, in r²SCAN without spin, by our plane-wave PAW DFT code, each broadened by exp(−x²/s²) with s = 0.15 eV, and counting both spins.", "known_error": "It wasn't checked against measurements. A measured Sommerfeld coefficient is larger than the bare one, by the electrons' coupling to vibrations and spins.", "at_the_fermi_level_per_ev_and_atom": 1.0}, "run_times": ["r²SCAN ground state and Kubo–Greenwood sums in our DFT code (100 atoms): 452 s on 16 vCPUs (AMD EPYC)."]}